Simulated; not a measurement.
{"formula": "NH4Sn(HPO4)F", "space_group": "Pnma", "property": "Mössbauer parameters", "of": {"nucleus": "119Sn"}, "method": {"name": "r²SCAN+rVV10", "program": "dft", "known_error": "In our tests its isomer shifts missed 27 measured ones by 0.12 mm/s on average, and its splittings were typically a quarter off, and too large for tin(II)."}, "notes": ["The parameters are for atoms at rest. Velocities are for the γ ray of 23.87 keV. The splitting has the sign of eQVzz, for the excited level's tabulated quadrupole moment Q of −132 mb (Stone, IAEA, INDC(NDS)-0833, 2021).", "The isomer shift is against CaSnO₃ or SnO₂, from the density at the nucleus by a straight line that is fitted to the measured shifts of 27 sites. How well it ranks similar crystals hasn't been tested.", "Spin–orbit coupling is left out, which can move the gradients at and beside Sn. In our tests it moved some heavy elements' by next to nothing, and Bi's in Bi₂Se₃ by over half.", "The remaining notes are on the crystal's structure and ground state.", "The gap in r²SCAN+rVV10 is typically 20 to 30% too narrow, by our tests."], "values": {"sites": {"Sn": {"isomer_shift_mm_per_s": 3.04, "quadrupole_splitting_mm_per_s": 2.16, "Vzz_1e21_V_per_m2": -26.0, "asymmetry": 0.06, "Vzz_axis": "at 52° to its shortest bond (to F)"}}}, "structure": {"cell": {"a": 6.648, "b": 5.277, "c": 14.779}, "sites": [["N", "4c", 0.2024, 0.25, 0.0011], ["H", "4c", 0.0689, 0.25, 0.0365], ["H", "4c", 0.3202, 0.25, 0.0458], ["H", "4c", 0.4541, 0.25, 0.6685], ["H", "8d", 0.2116, 0.0903, 0.9619], ["Sn", "4c", 0.1491, 0.25, 0.2993], ["P", "4c", 0.1246, 0.25, 0.6617], ["O", "4c", 0.1377, 0.25, 0.7646], ["O", "4c", 0.3444, 0.25, 0.6211], ["O", "8d", 0.0186, 0.014, 0.6233], ["F", "4c", 0.3354, 0.25, 0.4105]], "relaxed_in": "r²SCAN+rVV10", "starting_structure": "a measured one from the Crystallography Open Database"}, "ground_state": {"method": "r²SCAN+rVV10", "program": "dft", "energy_above_hull_meV_per_atom": 0, "magnetic_order": "none"}, "notes_on_the_results": {"notes": ["By Löwdin's projections, Sn's valence shell holds 1.69 s and 1.35 p electrons, of which the p orbital along the axis of Vzz holds 0.62 electrons, and the two across it 0.36 each on average. These counts move charge from anions to cations, so they compare only between sites with like neighbours, and to about 0.03 electron. In our tests such counts followed large changes of a gradient, but not always those of about 10%. In a few test crystals an s electron was worth about +3.6 mm/s of shift, and a p electron −0.4."]}, "run_times": {"this_property": ["r²SCAN+rVV10 single point with electric field gradients (52 atoms, 80 k-points): 23 s on 16 vCPUs (AMD EPYC).", "r²SCAN+rVV10 single point (52 atoms, 80 k-points): 30 s on 16 vCPUs (AMD EPYC).", "Together these used 14 vCPU-minutes."]}}